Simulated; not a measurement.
{"formula": "Ba3V2O8", "space_group": "R-3m", "property": "each d shell's own U and V, and the gap and moments with them", "method": {"name": "linear response for U and V, starting from the crystal as relaxed in r²SCAN", "program": "dft", "settings": {"element": "V"}, "run_in": "PBEsol+U+V", "as_run": ["The DFT code calculated U and V by linear response in PBEsol, without spin and with no atom moved, and repeated that until they were self-consistent."], "by_quantity": ["band gap: PBEsol with its own U and V"], "in_general": "U, the repulsion within a d shell, and V, that with the ligands' p shells, come from their occupations' response to shifted levels, self-consistently in PBEsol, on the ground state's structure and magnetic order. A U belongs to its functional and orbitals, here the 2+ ions'. Gaps missed measured ones by 0.7 eV on average. A 3d oxide's valence top can be falsely O p, as in LiCoO₂. The DFT code calculates the states, their responses and each U and V. Our own scripts take means, gaps and orbitals' shares from its outputs, and the middle of any V that it gives only as a range.", "caveats": ["U and V are calculated, but the orbitals on which they act were chosen here partly for giving gaps nearer to some measured ones, perhaps including this crystal's."]}, "notes": ["The DFT code calculated U and V by linear response in PBEsol, without spin and with no atom moved, and repeated that until they were self-consistent."], "structure": {"cell": {"a": 5.79, "c": 21.344}, "sites": [["Ba", "3a", 0, 0, 0], ["Ba", "6c", 0, 0, 0.2051], ["V", "6c", 0, 0, 0.4072], ["O", "6c", 0, 0, 0.3276], ["O", "18h", 0.161, 0.839, 0.5657]], "relaxed_in": "r²SCAN", "starting_structure": "a measured one from the Crystallography Open Database"}, "values": {"mean_U_by_linear_response_in_eV": 6.49, "mean_V_to_the_ligands_by_linear_response_in_eV": 2.24, "band_gap_by_PBEsol+U+V_in_eV": 5.05, "largest_moment_of_an_atom_by_PBEsol+U+V_in_μB": 0, "d_share_of_the_valence-band_top_by_PBEsol+U+V_in_%": 0}, "notes_on_the_results": {"notes": ["U: V 6.49 eV. V: V–O 2.24 eV at 1.70 to 1.72 Å.", "Raising the d levels of one V atom drives electrons out of its shell at 0.428 per eV with the potential held, and at 0.123 once the other electrons have responded. U is roughly the difference of those two rates' reciprocals.", "Occupations of the natural d orbitals, out of 1: V, 3.20 electrons, 0.35 × 3, 0.28 × 2 of each spin.", "Band gap: U and V give 5.05 eV, the same U alone gives 4.14 eV, and plain PBEsol gives 3.76 eV.", "Within 0.3 eV of the k-mesh's band edges, the valence band is 98% O p, and the conduction band 42% V d, 8% O p and 50% other orbitals. Here d is counted on the 2+ ions' orbitals, and the other orbitals are all the rest, such as s bands and the other cations' empty shells."]}, "run_times": {"this_calculation": ["PBEsol+U+V self-consistent Hubbard parameters by DFPT with ground states and bands (13 atoms, 2×2×2 k-mesh, 16-point q-mesh): 3.9 min on 16 vCPUs (Intel Xeon)."]}}